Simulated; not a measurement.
{"formula": "MnPt", "space_group": "P4/mmm", "property": "surface energy and work function", "of": {"face": "(1 0 1)", "termination": "MnPt, with MnPt at 2.24 Å beneath it as cut"}, "method": {"name": "r²SCAN on a slab", "program": "dft", "known_error": "In our r²SCAN tests on four faces of Fe and Ni, work functions were 0.25 to 1.0 eV too low, and Fe's mean surface energy matched measurement; other magnets' are untested."}, "notes": ["The slab was started in the crystal's magnetic order, and no other was tried at the face.", "The surface stress is rough: in our test on one face of a metal, it went from 0.8 to 1.9 N/m with the mesh and the thickness.", "The moments are sizes, for each element's outermost atoms, however deep those lie. Each is within a sphere whose radius is about 0.4 of its atom's shortest bond, so a change in that bond at the face changes the value by that alone.", "The cut breaks 30.5 Mn–Pt (2.71 Å), 7.6 Mn–Mn (2.83 Å) and 7.6 Pt–Pt (2.83 Å) bonds per nm², for the two new faces together.", "The slab is bare and stoichiometric. A learned potential (PET-OMat) chose its cut and starting positions, from which r²SCAN relaxed it. A reconstruction may have been missed, and no other thickness was tried.", "The values leave out spin–orbit coupling.", "The remaining notes are on the crystal's structure and ground state.", "r²SCAN can give a metal moments that are too large, or that the real one lacks, and can choose the wrong order.", "r²SCAN's large moments on Mn made several metals' volumes over 5% too large in our tests."], "values": {"surface_energy_J_per_m2": 1.76, "work_function_eV": 4.92, "tensile_surface_stress_averaged_over_directions_N_per_m": 2.2, "outer_atoms_move_out_from_slab_middle_A": {"Pt": -0.06, "Mn": 0.07}, "moment_within_spheres_of_topmost_atoms_μB": {"Mn": 4.21}, "their_moment_within_spheres_in_the_crystal_μB": {"Mn": 4.04}}, "structure": {"cell": {"a": 2.834, "c": 3.659}, "sites": [["Mn", "1a", 0, 0, 0], ["Pt", "1d", 0.5, 0.5, 0.5]], "relaxed_in": "r²SCAN", "starting_structure": "a measured one from the Crystallography Open Database", "slab": {"atoms": 20, "thickness_A": 11.2, "surface_cell": {"a": 5.43, "b": 5.43, "gamma": 63.0}}}, "ground_state": {"method": "r²SCAN", "program": "dft", "energy_above_hull_meV_per_atom": 0, "magnetic_order": "antiferromagnetic"}, "run_times": {"this_property": ["The learned potential PET-OMat, screening and relaxations of candidate slabs, 3 runs (at most 96 atoms): from 26 s (1 face) to 1.8 min (12 faces) on 16 vCPUs, summing to 2.7 min.", "r²SCAN relaxation in a fixed cell, 5 runs (spin-polarised, cell with vacuum): from 78 s (12 atoms, 81 k-points, 3 steps) to 5.4 min (32 atoms, 35 k-points, 5 steps) on 16 vCPUs (AMD EPYC), summing to 15 min.", "r²SCAN single point, 7 runs (spin-polarised): from 29 s (12 atoms, 196 k-points, cell with vacuum) to 4.1 min (32 atoms, 80 k-points, cell with vacuum) on 16 vCPUs (AMD EPYC), summing to 13 min.", "r²SCAN single point, 3 runs (4 atoms, spin-polarised): from 29 s (3,528 k-points) to 66 s (3,450 k-points) on 4 vCPUs (AMD EPYC), summing to 2.5 min.", "Together these used 8.2 vCPU-hours.", "These runs were for 5 cuts of its faces together."]}}